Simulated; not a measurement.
{"formula": "MnTi2NbO8", "space_group": "Cmmm", "property": "magnetic ground state among collinear orders", "method": {"name": "r²SCAN+U (U = 1.7 eV on Mn and 1.4 eV on Ti)", "program": "dft", "known_error": "On oxides and halides with a U in our tests, it told rightly whether a magnet has a net moment or is an antiferromagnet in 158 of 184, missed measured ordered moments by 0.3 μB on average, and gave an order to 10 of 11 that really have none. Its competing phases and elements may have used one too. Put on one zero, their energies agreed within 0.13 meV per atom in nine of ten, but about one magnetic run in fifty ended in another state."}, "notes": ["The moments are spins alone, and a site's is that within a sphere whose radius is about 0.4 of its atom's shortest bond.", "In our tests on oxides, the gap in r²SCAN with a U missed measured ones by 0.5 eV on average, and was about as often too wide as too narrow."], "caution": "Some of these results are doubtful; see the notes after them.", "values": {"magnetic_order": "antiferromagnetic", "kind_of_order_is_decided_in_this_method": true, "net_moment_μB_per_formula_unit": 0.0, "site_moments_μB": {"Mn": [3.35, -3.35]}, "list_of_orders": [{"order": "the ground state's order (spins opposed in half of the Mn–Mn pairs at 4.68 Å and all at 5.94 Å)", "energy_meV_per_magnetic_atom": -13.4}, {"order": "spins opposed in half of the Mn–Mn pairs at 4.68 Å and none at 5.94 Å", "energy_meV_per_magnetic_atom": -10.2}, {"order": "spins opposed in all of the Mn–Mn pairs at 4.68 Å and all at 5.94 Å", "energy_meV_per_magnetic_atom": -3.6}, {"order": "spins opposed in none of the Mn–Mn pairs at 4.68 Å and all at 5.94 Å", "energy_meV_per_magnetic_atom": -3.2}, {"order": "parallel spins", "energy_meV_per_magnetic_atom": 0}]}, "structure": {"cell": {"a": 6.571, "b": 6.671, "c": 5.94}, "sites": [["Mn", "2a", 0, 0, 0], ["Ti", "4l", 0, 0.5, 0.2397], ["Nb", "2d", 0, 0, 0.5], ["O", "4i", 0, 0.3151, 0], ["O", "4j", 0, 0.3041, 0.5], ["O", "8o", 0.1953, 0, 0.2485]], "relaxed_in": "r²SCAN+U (U = 1.7 eV on Mn and 1.4 eV on Ti)", "starting_structure": "a calculated one from the Alexandria database"}, "ground_state": {"method": "r²SCAN+U", "program": "dft", "energy_above_hull_meV_per_atom": 21}, "notes_on_the_results": {"notes": ["By their coarse meshes of k-points, the list's energies can be several meV off.", "Spins are opposed in half of the Mn–Mn pairs at 4.68 Å and in all at 5.94 Å. The spins form alternating (111) layers, 3.7 Å apart.", "This is the lowest state found from six collinear starts. The list's distances and energies, per Mn, are from rougher runs with fewer k-points, on the structure relaxed from parallel spins. With the full k-points, and relaxed only where that promised a gain, this state lies 13.4 meV per Mn below parallel spins. Relaxing this order promised next to no gain, so its structure is the one to which the parallel start relaxed. The list leaves out further states, from −0.3 up.", "The electrons with a U may settle in several states, and this is the lowest that a search found in this cell."]}}